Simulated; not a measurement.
{"formula": "NaRaTaSe4", "space_group": "P2_1/m", "property": "electric field gradients and quadrupole couplings", "method": {"name": "r²SCAN+rVV10", "program": "dft", "known_error": "In our tests on 74 crystals, 83 quadrupole couplings of various elements lay typically 10% from the measured ones, and within 25% four times in five, though small ones can be far off."}, "notes": ["The gradients are for atoms at rest. Vzz is the tensor's principal value of largest size. A coupling is the size of eQVzz/h, for the isotope's tabulated quadrupole moment Q (Stone, IAEA, INDC(NDS)-0833, 2021). A site's number counts its element's sites in the structure's order.", "Spin–orbit coupling is left out, which can move the gradients at and beside Ta. In our tests it moved some heavy elements' by next to nothing, and Bi's in Bi₂Se₃ by over half.", "We haven't compared a gradient at Ra with measurement, so the known error doesn't cover it.", "The remaining notes are on the crystal's structure and ground state.", "Nearly all the compounds of Ra from which the hull is built are copies of like elements' compounds, so a missing competing phase is likelier than usual.", "The gap in r²SCAN+rVV10 is typically 20 to 30% too narrow, by our tests."], "caution": "Some of these results are doubtful; see the notes after them.", "structure": {"cell": {"a": 6.998, "b": 7.207, "c": 9.027, "beta": 107.86}, "sites": [["Na", "2e", 0.2324, 0.25, 0.0513], ["Ra", "2e", 0.2624, 0.25, 0.5684], ["Ta", "2e", 0.7844, 0.25, 0.1851], ["Se", "2e", 0.5868, 0.25, 0.9209], ["Se", "2e", 0.5945, 0.25, 0.3676], ["Se", "4f", 0.0097, 0.5085, 0.2392]], "relaxed_in": "r²SCAN+rVV10", "starting_structure": "a guess, made by putting other elements into another crystal's structure, with its cell estimated from like compounds, by learned potentials and a fit to DFT's volumes"}, "values": {"sites": {"Na": {"Vzz_1e21_V_per_m2": 0.41, "asymmetry": 0.62, "Vzz_axis": "along b", "isotope": "23Na", "quadrupole_coupling_size_MHz": 1.02, "highest_NQR_line_MHz": 0.542}, "Ra": {"Vzz_1e21_V_per_m2": -12.6, "asymmetry": 0.01}, "Ta": {"Vzz_1e21_V_per_m2": -8.53, "asymmetry": 0.82, "isotope": "181Ta", "quadrupole_coupling_size_MHz": 654, "highest_NQR_line_MHz": 130}, "Se1": {"Vzz_1e21_V_per_m2": -1.78, "asymmetry": 0.9}, "Se2": {"Vzz_1e21_V_per_m2": 1.38, "asymmetry": 0.66}, "Se3": {"Vzz_1e21_V_per_m2": -2.14, "asymmetry": 0.97}}}, "ground_state": {"method": "r²SCAN+rVV10", "program": "dft", "energy_above_hull_meV_per_atom": 11, "magnetic_order": "none"}, "notes_on_the_results": {"notes": ["Where the asymmetry is near 1, Vzz's sign and axis say little.", "The remaining notes are on the crystal's structure and ground state.", "Started from a learned potential's guess instead, DFT relaxes the crystal into another form, with space group P2_1/m and 30.61 Å³ per atom, which is 8 meV per atom lower, and which the energy above the hull doesn't count."]}, "run_times": {"this_property": ["r²SCAN+rVV10 single point with electric field gradients (14 atoms, 100 k-points): 22 s on 16 vCPUs (Intel Xeon)."]}}